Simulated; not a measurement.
{"formula": "Na2PdNpO6", "space_group": "R-3", "property": "orbital make-up of the electronic states", "method": {"name": "r²SCAN, with Löwdin's projections of the states", "program": "our DFT code", "known_error": "In our tests on 61 crystals, our DFT code and VASP agreed within 0.05 eV on a centre and 1 point on a share nine times in ten, but another choice of orbitals often changes a share by 10 to 60% of itself, and typically moves a centre by 0.1 eV, or by 0.3 for an early metal's d and 0.7 for a metal's p."}, "notes": ["Our DFT code projects the states on free atoms' orbitals, made orthogonal by Löwdin's method, and our own script averages over energy, so counts and shares are approximate.", "A shell's centre is the mean energy of the middle 80% of its filled states, over all its element's atoms, and its marks are the means around their 10% and 90% points. Its count includes its share of the bonds, so a formally empty shell has one too.", "What a shell has below the lowest energy that is counted, as in the 2s bands of N, O and F, is left out, so its count can be short.", "Energies are from the valence-band top, and states are counted down to −12 eV. A shell may have gaps between its marks, so its centre is a mean and needn't be a level. Weight in a distant band can pull a mark far out, and the centre too.", "In reality the 5f states of Np are much changed by spin–orbit coupling and by correlation, which are left out, so their figures are only a rough guide.", "The shares of the highest filled and the lowest empty state are means over any states that are degenerate with them. Those within 0.3 eV can differ, since a flatter band nearby can outweigh that state.", "The rest of the states lies in shells that aren't named, such as most elements' outer s, or in no orbital, as between the atoms. Most metals' empty p shells aren't projected on, so their neighbours' counts and shares take in part of that weight.", "The d shell of Np is wide enough to take in part of the neighbours' states, so its weight in the filled states can be too high.", "The remaining notes are on the crystal's structure and ground state.", "A partly filled 5f shell has several states in r²SCAN, and a calculation can end in one that is up to 0.1 eV per atom above the lowest, with another gap and another ranking of the magnetic orders.", "The ground state's moments on neptunium are the spins alone, without the orbital moments that spin–orbit coupling brings. The real moments on neptunium, and their order, may be quite different, or they may vanish.", "r²SCAN puts the filled 5f levels of neptunium too high and the empty ones too low, so the real gap may be much wider than r²SCAN's, as it was by 1.5 to 2 eV in our tests of three dioxides.", "r²SCAN can choose the wrong magnetic order, or give one to a crystal that really has none."], "values": {"filled_shells": {"Pd 4d": {"electrons_per_atom": 7.8, "centre_eV": -3.78, "lower_mark_eV": -5.8, "upper_mark_eV": -0.6}, "Np 6d": {"electrons_per_atom": 1.7, "centre_eV": -3.59, "lower_mark_eV": -5.7, "upper_mark_eV": -2.0}, "Np 5f": {"electrons_per_atom": 3.7, "centre_eV": -1.63, "lower_mark_eV": -3.9, "upper_mark_eV": 0.0}, "O 2p": {"electrons_per_atom": 4.7, "centre_eV": -2.57, "lower_mark_eV": -5.2, "upper_mark_eV": -0.7}}, "shares_within_0.3_eV_of_the_valence_band_top_percent": {"Np 5f": 59, "O 2p": 27, "Pd 4d": 12, "the rest": 1}, "shares_within_0.3_eV_of_the_conduction_band_bottom_percent": {"Np 5f": 41, "Pd 4d": 25, "O 2p": 24, "Np 6d": 1, "the rest": 8}, "shares_of_the_highest_filled_state_percent": {"Np 5f": 99}, "shares_of_the_lowest_empty_state_percent": {"Np 5f": 40, "Pd 4d": 28, "O 2p": 22, "Np 6d": 2, "the rest": 8}}, "structure": {"cell": {"a": 5.57, "c": 13.642}, "sites": [["Na", "6c", 0, 0, 0.25], ["Pd", "3a", 0, 0, 0], ["Np", "3b", 0, 0, 0.5], ["O", "18f", 0.0042, 0.4247, 0.7486]], "relaxed_in": "r²SCAN", "starting_structure": "a calculated one from the Alexandria database"}, "ground_state": {"method": "r²SCAN", "program": "our DFT code", "energy_above_hull_meV_per_atom": 45, "magnetic_order": "antiferromagnetic"}, "run_times": {"this_property": ["Our DFT code, r²SCAN single point with density of states (20 atoms, 108 k-points, 864-point k-mesh for the density of states, spin-polarised): 4.2 min on 16 vCPUs (Intel Xeon)."]}}